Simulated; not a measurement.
{"formula": "Rb2MgU2Te6", "space_group": "C2/m", "property": "Bader charges", "method": {"name": "r²SCAN+rVV10, with Bader's analysis of the density", "program": "our DFT code", "known_error": "In our tests on over 100 crystals, our DFT code's and VASP's mean charges of an element differed by 0.01 e in the median, and by about 0.3 e at most, in perchlorates, where our DFT code's match a calculation with all the electrons."}, "notes": ["A Bader charge is not an oxidation state: in a salt it's usually smaller, and in an alloy it also counts how the atoms share the space.", "Our own script averages the atoms' charges, and gives any maximum of the density on a bond between two like atoms of a non-metal or metalloid to those atoms.", "The values leave out spin–orbit coupling.", "The remaining notes are on the crystal's structure and ground state.", "A partly filled 5f shell has several states in r²SCAN, and a calculation can end in one that is up to 0.1 eV per atom above the lowest, with another gap and another ranking of the magnetic orders.", "The ground state's moments on uranium are the spins alone, without the orbital moments that spin–orbit coupling brings. The real moments on uranium, and their order, may be quite different, or they may vanish.", "The ground state's band edges weren't searched for again with spin–orbit coupling, so its gap with that may be too wide. The ground state's two gaps alone don't show whether spin–orbit coupling has inverted the bands.", "r²SCAN+rVV10 can choose the wrong magnetic order, or give one to a crystal that really has none."], "caution": "The crystal's structure or ground state is in some doubt; see the notes after the results.", "values": {"mean_charges_e": {"Rb": 0.8, "Mg": 1.65, "U": 1.77, "Te": -1.13}, "mean_basin_volumes_Å3": {"Rb": 30.6, "Mg": 7.2, "U": 22.8, "Te": 49.7}}, "structure": {"cell": {"a": 7.584, "b": 13.122, "c": 8.996, "beta": 106.39}, "sites": [["Rb", "4g", 0, 0.1678, 0], ["Mg", "2c", 0, 0, 0.5], ["U", "4h", 0, 0.3325, 0.5], ["Te", "4i", 0.2686, 0, 0.2998], ["Te", "8j", 0.2331, 0.1633, 0.6981]], "relaxed_in": "r²SCAN+rVV10", "starting_structure": "a calculated one from the Alexandria database"}, "ground_state": {"method": "r²SCAN+rVV10", "program": "our DFT code", "energy_above_hull_meV_per_atom": 42, "magnetic_order": "antiferromagnetic", "kind_of_order_is_decided_in_this_method": false}, "notes_on_the_results": {"notes": ["The basins leave out 4% of the cell, where the density is under 0.001 electrons per bohr³.", "The remaining notes are on the crystal's structure and ground state.", "The magnetic order is undecided, since the lowest states are too close to rank with confidence.", "In r²SCAN+rVV10, a gap as narrow as this crystal's is often half the real one, or less."]}, "run_times": {"this_property": ["Our DFT code, r²SCAN+rVV10 single point with Bader charges (22 atoms, 50 k-points, spin-polarised): 97 s on 16 vCPUs (AMD EPYC)."]}}